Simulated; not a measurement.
{"formula": "MnSnSe4", "space_group": "P2/m", "property": "band gap", "method": {"name": "HSE06, without phonons or spin–orbit coupling", "program": "dft", "known_error": "In our tests HSE06 left no gap in two magnets that are measured to have one of about 1 eV or more."}, "notes": ["The calculation keeps the crystal's symmetry, so it could miss a gap that needs orbitals or charges to order, or atoms to pair.", "The remaining notes are on the crystal's structure and ground state.", "Without a U, r²SCAN+rVV10 can turn an insulating sulfide or selenide with moments into a metal, as r²SCAN did GaV₄S₈ in our tests, though most such metals had no gap in HSE06 either.", "r²SCAN+rVV10 can give a metal moments that are too large, or that the real one lacks, and can choose the wrong order."], "structure": {"cell": {"a": 6.43, "b": 3.71, "c": 6.403, "beta": 108.77}, "sites": [["Mn", "1a", 0, 0, 0], ["Sn", "1e", 0.5, 0.5, 0], ["Se", "2m", 0.2333, 0, 0.7506], ["Se", "2n", 0.2207, 0.5, 0.2366]], "relaxed_in": "r²SCAN+rVV10", "starting_structure": "a calculated one from the Alexandria database"}, "values": {"band_gap_eV": 0.0}, "ground_state": {"method": "r²SCAN+rVV10", "program": "dft", "energy_above_hull_meV_per_atom": 44, "band_gap_eV": 0.0, "band_gap_with_spin_orbit_eV": 0.0, "magnetic_order": "antiferromagnetic"}, "notes_on_the_results": {"notes": ["The bands touch, cross or nearly do, so any gap is under 0.05 eV.", "The band edges aren't followed once the gap has closed, so how far the bands overlap or have crossed is unknown."]}, "run_times": {"this_property": ["HSE06 single point with band energies (12 atoms, 70 k-points, bands at 9 k-points, spin-polarised): 2.3 min on 16 vCPUs (AMD EPYC).", "PBEsol+U single point, 6 runs (12 atoms, 8 k-points, spin-polarised): 8 to 11 s each on 4 vCPUs (AMD EPYC), summing to 59 s.", "PBEsol+U search for the lowest filling of the orbitals (12 atoms, 8 k-points, spin-polarised, light settings): 17 s on 4 vCPUs (AMD EPYC).", "HSE06 single point with band energies (12 atoms, 70 k-points, bands at 9 k-points, spin-polarised): 7.8 min on 32 vCPUs (AMD EPYC).", "Together these used 4.8 vCPU-hours."]}}